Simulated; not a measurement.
{"formula": "Li3N", "space_group": "P6_3/mmc", "property": "band gap", "method": {"name": "HSE06, without phonons or spin–orbit coupling, but for the values that name the coupling", "program": "dft", "known_error": "In our tests on 150 semiconductors to which it gave 1 to 4 eV, HSE06 missed the measured gap by 0.3 eV on average, and was up to about 1 eV too narrow in ionic ones."}, "notes": ["The remaining notes are on the crystal's structure and ground state.", "A real form can lie above another if it is made at high pressure or temperature. DFT can also misrank two forms, as r²SCAN puts rutile above anatase, and hcp Co above bcc."], "caution": "The crystal's structure or ground state is in some doubt; see the notes after the results.", "structure": {"cell": {"a": 3.523, "c": 6.267}, "sites": [["Li", "2b", 0, 0, 0.25], ["Li", "4f", "1/3", "2/3", 0.5773], ["N", "2c", "1/3", "2/3", 0.25]], "relaxed_in": "r²SCAN", "starting_structure": "a calculated one from the Materials Project"}, "values": {"band_gap_eV": 2.28, "gap_type": "indirect", "valence_top_at": "Γ", "conduction_bottom_at": "K", "least_direct_gap_eV": 3.33, "least_direct_gap_at": "K", "band_gap_with_spin_orbit_eV": 2.27}, "measured": ["Measured on Li3N (P6/mmm): band gap 2.2 eV (300 K).", "Measured on Li3N (hexagonal alpha-Li3N, P6/mmm): band gap 2.18 eV (single crystal, optical measurement)."], "ground_state": {"method": "r²SCAN", "program": "dft", "energy_above_hull_meV_per_atom": 8, "band_gap_eV": 1.8, "magnetic_order": "none"}, "notes_on_the_results": {"notes": ["The gap with spin–orbit coupling is HSE06's, less the 0.01 eV that the coupling takes from the gap in r²SCAN on this structure.", "The remaining notes are on the crystal's structure and ground state.", "The crystal lies 8 meV per atom above another structure of this formula, a measured one (COD 4311893) in space group P6/mmm."]}, "run_times": {"this_property": ["HSE06 single point with band energies (8 atoms, 196 k-points, bands at 1 k-point): 8 s on 16 vCPUs (AMD EPYC).", "r²SCAN+SOC single point with band energies (8 atoms, 196 k-points, with a search for the band edges over many further k-points): 4 s on 16 vCPUs (AMD EPYC).", "Together these used 3.2 vCPU-minutes.", "Of these, the runs added for a study of the band edges with spin–orbit coupling (methods run: r²SCAN+SOC) used 64 vCPU-seconds.", "A calculation may also rest on runs that weren't added for it."]}}